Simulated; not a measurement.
{"formula": "Mn2ZnN", "space_group": "C2/m", "property": "magnetic moments under pressure", "method": {"name": "r²SCAN, from cells of slightly less and more volume with the shape and atoms relaxed, at 0 K", "program": "dft", "known_error": "In our tests of r²SCAN on three strongly magnetic metals, the net moment's fall with pressure was within 12% of the measured one in two of them, but three times too small in YFe₂, and in 29 crystals whose d ln m/d ln V was 1 or more, another meta-GGA found no magnetic order in half, and typically differed by a factor of two in the rest."}, "notes": ["r²SCAN can give V, Cr or Mn moments that are too large, or that the real metal lacks, and may then make it far too soft. In one test, on ten metals in which a third or more of the atoms were of those elements and had at least 1 μB, three bulk moduli were 24 to 43% below the measured ones, and the rest within 18%.", "The remaining notes are on the crystal's structure and ground state.", "r²SCAN can give a metal moments that are too large, or that the real one lacks, and can choose the wrong order.", "r²SCAN's large moments on Mn made several metals' volumes over 5% too large in our tests."], "caution": "The crystal's structure or ground state is in some doubt; see the notes after the results.", "structure": {"cell": {"a": 4.843, "b": 2.997, "c": 6.767, "beta": 104.31}, "sites": [["Mn", "4i", 0.2275, 0, 0.6761], ["Zn", "2a", 0, 0, 0], ["N", "2d", 0, 0.5, 0.5]], "relaxed_in": "r²SCAN", "starting_structure": "a calculated one from the Alexandria database"}, "values": {"log_moment_slope_with_log_volume": 0.79, "hydrostatic_bulk_modulus_GPa": 102}, "ground_state": {"method": "r²SCAN", "program": "dft", "energy_above_hull_meV_per_atom": 24, "magnetic_order": "antiferromagnetic"}, "notes_on_the_results": {"notes": ["With 2% less and more volume (steps of 0.02 in ln V), and the shape and atoms relaxed, in the same magnetic order, the pressure changes by +2.14 and −1.95 GPa, which is a bulk modulus of 102 GPa. Each 1% of volume changes a by 0.34%, b by 0.33% and c by 0.32%, and the angles too.", "The integral of the spin density's size, which is 1.91 μB per atom, changes by −1.61% when squeezed and by +1.55% when stretched, so d ln m/d ln V is 0.79.", "The remaining notes are on the crystal's structure and ground state.", "The crystal's relaxation began in space group R-3m with 4 atoms in the primitive cell, and didn't keep that symmetry.", "Another structure of this formula, one from OQMD in space group Cmcm, lies 7 meV per atom below the crystal."]}, "run_times": {"this_property": ["r²SCAN relaxation in a fixed cell, 7 runs (8 atoms, 968 k-points, spin-polarised): from 21 s (1 step) to 45 s (3 steps) on 16 vCPUs (Intel Xeon), summing to 4.0 min."]}}